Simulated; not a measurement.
{"formula": "UO2I", "space_group": "Cmcm", "property": "refractive index and optical absorption", "method": {"name": "r²SCAN+rVV10 by independent particles, moved to HSE06's gap, without excitons, local fields, phonons or spin–orbit coupling", "program": "dft", "known_error": "We have no test on magnets, and in our tests on 54 other crystals with direct gaps over 1.2 eV, it missed the refractive index measured below the gap by 3% on average."}, "notes": ["Spin–orbit coupling, which is left out, splits a partly filled f shell, and may change the gap and this spectrum markedly.", "The onsets share the error of HSE06's gap. We have no test on such magnets, and in our tests on four magnetic dioxides of actinides HSE06 missed the measured gap by 0.3 eV on average.", "The remaining notes are on the crystal's structure and ground state.", "A partly filled 5f shell has several states in r²SCAN, and a calculation can end in one that is up to 0.1 eV per atom above the lowest, with another gap and another ranking of the magnetic orders.", "The ground state's moments on uranium are the spins alone, without the orbital moments that spin–orbit coupling brings. The real moments on uranium, and their order, may be quite different, or they may vanish.", "r²SCAN puts the filled 5f levels of uranium too high and the empty ones too low, so the real gap may be much wider than r²SCAN's, as it was by 1.5 to 2 eV in our tests of three dioxides.", "With spin–orbit coupling a gap in r²SCAN+rVV10 is usually too narrow, so it needn't be nearer the real one than the gap without.", "r²SCAN+rVV10 can choose the wrong magnetic order, or give one to a crystal that really has none."], "caution": "Some of these results are doubtful; see the notes after them.", "values": {"refractive_index_at_long_wavelengths": 2.38, "electronic_permittivity": 5.65, "refractive_index_at_589_nm": 2.72, "refractive_index_at_589_nm_by_polarisation": {"along a": 2.27, "along b": 2.88, "along c": 2.97}, "birefringence_at_long_wavelengths": 0.335, "birefringence_at_589_nm": 0.728, "abbe_number": null, "onset_of_direct_absorption_at_1_per_μm_eV": 2.27, "onset_above_band_gap_eV": 0.5, "onset_of_direct_absorption_at_10_per_μm_eV": 2.44, "direct_absorption_at_589_nm_per_μm": 0.58, "efficiency_of_an_ideal_solar_cell_0.5_μm_thick_by_direct_absorption_percent": 16.1}, "structure": {"cell": {"a": 4.123, "b": 21.854, "c": 4.074}, "sites": [["U", "4c", 0, 0.0701, 0.25], ["O", "4c", 0, 0.5701, 0.25], ["O", "4c", 0, 0.9665, 0.25], ["I", "4c", 0, 0.8188, 0.25]], "relaxed_in": "r²SCAN+rVV10", "starting_structure": "a guess, made by putting other elements into another crystal's structure, and relaxing or resizing it with learned potentials"}, "ground_state": {"method": "r²SCAN+rVV10", "program": "dft", "energy_above_hull_meV_per_atom": 0, "magnetic_order": "antiferromagnetic"}, "notes_on_the_results": {"notes": ["Every transition is moved up by 0.99 eV, which makes the least direct gap 1.78 eV, as in HSE06. That is also its band gap, to within 0.02 eV.", "The transition across r²SCAN+rVV10's least direct gap is forbidden or nearly so: its Kane energy 2|p|²/m is under 0.01 eV. No transition at that point up to 3.0 eV higher has a mean Kane energy of 1 eV.", "Direct absorption that is under 1 per μm, but can still matter in a thick piece, begins at the least direct gap of 1.78 eV.", "Some polarisation reaches 1 per μm at 2.25 eV, and at 2.41 eV all of them do, a spread of 0.16 eV. By axis, it is first reached at 2.41 eV along a, 2.26 eV along b and 2.27 eV along c.", "Up to 9 eV, the mean ε₂, smoothed by 0.1 eV, has peaks of 4.4 at 2.7 eV and 4.2 at 3.8 eV.", "Light of 589 nm lies above the direct gap, so the index there is the real part of a complex one, which we haven't tested and which can change fast with the wavelength. The mean index rises by 0.3781 from 656 to 486 nm, for an Abbe number of 4.6, which doesn't count, since the crystal absorbs at or near those wavelengths.", "Sunlight (AM1.5G) offers 20.6 mA/cm² above the band gap of 1.77 eV, of which a film 500 nm thick on a mirror, with no reflection at its front, absorbs 12.0. With only the radiative loss of a perfect absorber with that gap, a film's efficiency would be 16.1%. That is as uncertain as the absorption near the edge.", "The shift exceeds the gap that it corrects, so the strength of the absorption near the edge is uncertain. Where that absorption is strong, the index is uncertain too, even at long wavelengths. In a magnet one shift for all transitions is crude, and those within an ion's own shell, which colour many such crystals, are missing. Its magnetic order, with its orbitals, has less symmetry than the given structure, and so adds to any difference between polarisations. Domains, or warmth, would average that part out. Local fields would lower the index and the absorption most for light polarised perpendicular to its layers. In our tests on four layered semiconductors, that index less the one within the layers was 0.2 to 0.6 too high, so a large birefringence may be half the real one, and a small one many times too small or of the wrong sign. With uranium, spin–orbit coupling could lower the edge by anything from almost nothing to about 1.2 eV, and no value from this spectrum is corrected for that. If p, d or f levels of uranium and I form a band edge, spin–orbit coupling mixes them, which can brighten a weak or forbidden transition, though not one that parity forbids, and can shrink the spread between polarisations. r²SCAN+rVV10 misplaces the f levels of uranium, so the transitions from or to them are unreliable.", "The order of its spins splits polarisations that the given structure makes alike, so the spread of the onsets is unsure, and the birefringence may owe something to that order.", "The remaining notes are on the crystal's structure and ground state.", "In its magnetic order, a distortion shifts atoms by up to 0.05 Å, which is averaged out in the structure that is given."]}, "run_times": {"this_property": ["HSE06 single point with band energies, 2 runs (16 atoms, 24 k-points, bands at 6 k-points, spin-polarised): 15 to 19 min each on 16 vCPUs (Intel Xeon).", "PBEsol+U single point, 2 runs (16 atoms, 8 k-points, spin-polarised): 34 to 63 s each on 4 vCPUs (Intel Xeon).", "PBEsol+U search for the lowest filling of the orbitals (16 atoms, 8 k-points, spin-polarised, light settings): 1.8 min on 4 vCPUs (Intel Xeon).", "r²SCAN+rVV10 single point with independent-particle optics, 2 runs (16 atoms, 240 k-points, spin-polarised): 2.4 min (1 k-point for the optics, 72 empty bands) and 67 min (117 empty bands, k·p interpolation between the k-points) on 16 vCPUs.", "Together these used 28 vCPU-hours."]}}